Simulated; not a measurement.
{"formula": "Li3TeS3Br", "space_group": "R3m", "property": "relaxed structure and formation energy", "method": {"name": "r²SCAN", "program": "dft", "known_error": "On compounds other than oxides and halides in our tests, it missed measured formation enthalpies by 0.06 eV per atom and volumes by 1.6% on average. Its competing phases and elements may have used any of our builds. Put on one zero, their energies agreed within 0.13 meV per atom in nine of ten, but about one magnetic run in fifty ended in another state."}, "notes": ["A learned potential took the relaxation's first steps, and DFT finished it. No distortion of lower symmetry was looked for, except any that an order of spins or orbitals brings, so the crystal may be unstable against one.", "The values with spin–orbit coupling rest on a further run, with no atom moved. All the others leave it out.", "The hull is built from a list of measured and predicted phases of these elements, in the same method. Most of those were relaxed by a learned potential and then loosely by DFT, which in a few left the potential's cell as it was.", "Our list of phases has no other structure of this formula, so none was compared.", "The gap in r²SCAN is typically 20 to 30% too narrow, by our tests."], "values": {"formation_energy_eV_per_atom": -1.002, "energy_above_hull_meV_per_atom": 31, "cohesive_energy_eV_per_atom": 3.15, "band_gap_eV": 2.5, "gap_is_direct": true, "least_direct_gap_eV": 2.5, "density_g_per_cm3": 2.83, "volume_Å3_per_atom": 23.83, "magnetic_order": "none", "formation_energy_with_spin_orbit_eV_per_atom": -0.998, "band_gap_with_spin_orbit_eV": 2.46, "least_direct_gap_with_spin_orbit_eV": 2.46, "dimensions_of_bonding": 3, "is_polar": true, "nearest_neighbours_Å": {"Te–S": 2.37, "Li–Br": 2.43}, "neighbours": {"Li": "1 Br at 2.43 Å and 3 S (2 at 2.50 and 1 at 2.51 Å) [LiBrS₃, with angles of 90, 109, 110 and 118°]", "Te": "3 S at 2.37 Å [TeS₃ trigonal pyramid]", "S": "1 Te at 2.37 Å and 3 Li (2 at 2.50 and 1 at 2.51 Å)", "Br": "3 Li at 2.43 Å"}, "shortest_distances_of_other_pairs_Å": {"Li–Li": 3.55}, "lowest_mixture_of_other_formulas": [{"formula": "Li2TeS3", "space_group": "P2_1/c", "share_of_atoms": 0.75, "formation_energy_eV_per_atom": -0.797, "structure_is_from": "the Materials Project"}, {"formula": "LiBr", "space_group": "P6_3mc", "share_of_atoms": 0.25, "formation_energy_eV_per_atom": -1.743, "structure_is_from": "the Materials Project"}], "energy_above_that_mixture_meV_per_atom": 31}, "structure": {"cell": {"a": 7.748, "c": 11.001}, "sites": [["Li", "9b", 0.1525, 0.8475, 0], ["Te", "3a", 0, 0, 0.6737], ["S", "9b", 0.1575, 0.8425, 0.772], ["Br", "3a", 0, 0, 0.3374]], "relaxed_in": "r²SCAN", "before_relaxation": {"source": "a calculated one, made by putting other elements into a structure from the Materials Project or the Crystallography Open Database and relaxing it with the learned potential PET-OMat", "space_group": "R3m", "cell": {"a": 7.849, "c": 10.928}, "sites": [["Li", "9b", 0.1531, 0.8469, 0], ["Te", "3a", 0, 0, 0.6734], ["S", "9b", 0.1579, 0.8421, 0.7706], ["Br", "3a", 0, 0, 0.3409]]}}, "notes_on_the_results": {"notes": ["Through its 3 S and 1 Br, Li shares corners with 8 Li (Li–S/Br–Li 90 to 120°) and 3 Te. Through its 3 S, Te shares corners with 9 Li.", "The formation energy is relative to bcc Li, trigonal Te, orthorhombic S₈ and solid Br₂.", "The LiBr in the mixture lies 7 meV per atom below its usual form, which is in space group Fm-3m (COD 9008664).", "No moments survive from a start with parallel spins.", "The band gap is direct, at a point near k = (0, 0, 0.75). Here k is in the reciprocal axes of the conventional cell."]}, "run_times": {"relaxation_and_ground_state": ["r²SCAN single point, 3 runs (8 atoms): from 4 s (32 k-points) to 14 s (54 k-points, spin-polarised) on 4 vCPUs (Intel Xeon), summing to 25 s.", "r²SCAN relaxation (8 atoms, 54 k-points, 6 steps): 19 s on 4 vCPUs (Intel Xeon).", "r²SCAN single point with band energies, 2 runs (8 atoms, 50 k-points): 9 s (bands at 61 k-points) and 13 s (bands at 25 k-points) on 4 vCPUs (Intel Xeon).", "r²SCAN+SOC single point with band energies (8 atoms, 32 k-points, bands at 11 k-points): 19 s on 4 vCPUs (Intel Xeon).", "Together these used 5.7 vCPU-minutes."]}}